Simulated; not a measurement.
{"formula": "Pd8SbTe2", "space_group": "C2/m", "property": "Bader charges", "method": {"name": "r²SCAN, with Bader's analysis of the density", "program": "our DFT code", "known_error": "In our tests on over 100 crystals, our DFT code's and VASP's mean charges of an element differed by 0.01 e in the median, and by about 0.3 e at most, in perchlorates, where our DFT code's match a calculation with all the electrons."}, "notes": ["Sites are numbered by element in the order of the structure's list, and are given only where an element's atoms differ by 0.05 e or more.", "A Bader charge is not an oxidation state: in a salt it's usually smaller, and in an alloy it also counts how the atoms share the space.", "Our own script averages the atoms' charges, and gives any maximum of the density on a bond between two like atoms of a non-metal or metalloid to those atoms.", "Electrons between the atoms, as in an electride, count as an atom's unless the density has a maximum there.", "The values leave out spin–orbit coupling."], "values": {"mean_charges_e": {"Pd": -0.15, "Sb": 0.63, "Te": 0.29}, "charges_of_unlike_sites_e": {"Pd1": -0.18, "Pd2": -0.15, "Pd3": -0.07, "Pd4": -0.21}, "mean_basin_volumes_Å3": {"Pd": 16.8, "Sb": 17.4, "Te": 19.5}}, "structure": {"cell": {"a": 14.294, "b": 4.368, "c": 6.878, "beta": 117.37}, "sites": [["Pd", "4i", 0.0809, 0, 0.4355], ["Pd", "4i", 0.1732, 0, 0.9261], ["Pd", "4i", 0.3116, 0, 0.7073], ["Pd", "4i", 0.4646, 0, 0.1742], ["Sb", "2a", 0, 0, 0], ["Te", "4i", 0.3257, 0, 0.3345]], "relaxed_in": "r²SCAN", "starting_structure": "a calculated one from the Alexandria database"}, "ground_state": {"method": "r²SCAN", "program": "our DFT code", "energy_above_hull_meV_per_atom": 29, "magnetic_order": "none"}, "run_times": {"this_property": ["Our DFT code, r²SCAN single point with Bader charges (11 atoms, 480 k-points): 11 s on 16 vCPUs (AMD EPYC)."]}}